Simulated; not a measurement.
{"formula": "TiTaN2", "space_group": "P4/mmm", "property": "lattice thermal conductivity", "of": {"temperature_K": 300}, "method": {"name": "harmonic phonons by finite displacements in r²SCAN", "program": "Our DFT code for the forces and phonopy 4.13 for the interpolation, with our own scripts for the force constants and sums", "known_error": "In our tests of r²SCAN, 11 of 136 crystals with a measured structure had an imaginary mode, and in 7 crystals whose lowest mode was at 20i to 73i cm⁻¹, VASP's lay within 9 cm⁻¹ of it."}, "notes": ["The electrons are smeared by 0.15 eV, which weakens any anomaly that comes from the Fermi surface.", "In a metal an imaginary mode can depend on the functional: in our test on a compound without moments, one of about 70i cm⁻¹ in r²SCAN was a real 75 in PBEsol.", "The k-points can move a metal's low modes far: in our tests a denser mesh raised one by half in one metal, and made a large imaginary one real in another.", "Wavevectors q are in the reciprocal axes of the conventional cell.", "The values leave out spin–orbit coupling."], "structure": {"cell": {"a": 3.061, "c": 4.31}, "sites": [["Ti", "1a", 0, 0, 0], ["Ta", "1d", 0.5, 0.5, 0.5], ["N", "1b", 0, 0, 0.5], ["N", "1c", 0.5, 0.5, 0]], "relaxed_in": "r²SCAN", "starting_structure": "an ordered model of a disordered alloy, made by putting other elements into a structure from the Materials Project or the Crystallography Open Database and relaxing it with the learned potential PET-OMat"}, "values": {"conductivity_W_per_m_K": null}, "ground_state": {"method": "r²SCAN", "program": "our DFT code", "energy_above_hull_meV_per_atom": 154, "magnetic_order": "none"}, "notes_on_the_results": {"notes": ["No conductivity was calculated, since the Boltzmann equation needs every phonon to be real.", "There are imaginary modes at 2 of the 10 wavevectors that were calculated. The lowest calculated mode is 37i cm⁻¹ at q = (1/2, 1/4, 1/4). It has 90% of its kinetic energy on Ta, and moves the atoms mostly perpendicular to c. Ta moves furthest. So the crystal, as calculated, would distort at 0 K, unless zero-point motion prevents it. Heat can make such a structure stable, which harmonic phonons can't show. The interpolation between the waves goes down to 53i cm⁻¹, which may be its own error."]}, "run_times": {"this_property": ["Our DFT code, r²SCAN single point, 2 runs (4 atoms): 9 s (4,000 k-points) and 17 s (9,600 k-points) on 4 vCPUs (AMD EPYC).", "Our DFT code, r²SCAN single point, 36 runs: from 13 s (4 atoms, 4,000 k-points) to 2.4 min (16 atoms, 2,400 k-points) on 16 vCPUs, summing to 28 min.", "phonopy, phonon spectrum and thermal properties from given force constants (4 atoms): 2 s on 4 vCPUs (AMD EPYC).", "phonopy, phonon density of states from given force constants (4 atoms): 2 s on 4 vCPUs (AMD EPYC).", "Together these used 7.5 vCPU-hours."]}}